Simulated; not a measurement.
{"formula": "Sc4MgCo", "space_group": "F-43m", "property": "relaxed structure and formation energy", "method": {"name": "r²SCAN", "program": "dft", "known_error": "On magnetic metals in our tests, it missed measured formation enthalpies by 0.08 eV per atom and volumes by 2% on average. Its competing phases and elements may have used any of our builds. Put on one zero, their energies agreed within 0.13 meV per atom in nine of ten, but about one magnetic run in fifty ended in another state."}, "notes": ["A learned potential took the relaxation's first steps, and DFT finished it. No distortion of lower symmetry was looked for, except any that an order of spins or orbitals brings, so the crystal may be unstable against one.", "The hull is built from a list of measured and predicted phases of these elements, in the same method. Most of those were relaxed by a learned potential and then loosely by DFT, which in a few left the potential's cell as it was.", "In our tests the cohesive energies of 22 transition metals missed by 0.4 eV per atom on average, and a compound carries its elements' errors in proportion.", "The states at the Fermi level are averaged over about 0.1 eV.", "A label such as Sc1 counts that element's sites, in the structure's order.", "The formation energy is relative to hcp Sc (ferromagnetic in r²SCAN, unlike the real metal; the moments lower that metal by about 40 meV per Sc atom), hcp Mg and ferromagnetic fcc Co (lower in r²SCAN than its usual form).", "Our list of phases has no other structure of this formula, so none was compared.", "r²SCAN puts the magnetic metals Cr, Fe and Co too low in energy beside many of their compounds, so one that has been made can seem unstable, most of all where that element is among its competing phases. In our tests, the formation energies of CoSb, Co₂P, Zr₂Co, HfCo₂, FeGe, FeSi and Cr₃Si lay about 0.1 to 0.2 eV per atom above measured ones, but those of Pt's alloys with Cr or Fe (CrPt₃, FePt, FePt₃ and Fe₃Pt) lay about as far below."], "caution": "Some of these results are doubtful; see the notes after them.", "values": {"formation_energy_eV_per_atom": -0.074, "energy_above_hull_meV_per_atom": 78, "cohesive_energy_eV_per_atom": 3.83, "band_gap_eV": 0.0, "states_at_fermi_level_per_eV_per_atom": 1.09, "unenhanced_sommerfeld_coefficient_mJ_per_K2_per_mol_of_atoms": 2.57, "density_g_per_cm3": 3.42, "volume_Å3_per_atom": 21.3, "magnetic_order": "ferrimagnetic", "kind_of_order_is_decided_in_this_method": false, "net_moment_μB_per_formula_unit": 0.97, "dimensions_of_bonding": 3, "is_polar": false, "nearest_neighbours_Å": {"Sc–Co": 2.58, "Mg–Mg": 2.9, "Sc–Mg": 3.04}, "neighbours": {"Sc1": "3 Co at 2.60 Å, 9 Sc (3 at 3.24, 3 at 3.36 and 3 at 3.45 Å) and 3 Mg at 3.31 Å", "Sc2": "2 Mg at 3.04 Å, 2 Co at 3.23 Å and 10 Sc (2 at 3.24, 4 at 3.37 and 4 at 3.38 Å)", "Sc3": "2 Co at 2.58 Å (154° apart), 2 Mg at 3.30 Å and 10 Sc (4 at 3.34, 4 at 3.37 and 2 at 3.45 Å)", "Mg": "3 Mg at 2.90 Å and 9 Sc (3 at 3.04, 3 at 3.30 and 3 at 3.31 Å) [icosahedron]", "Co": "9 Sc (3 at 2.58, 3 at 2.60 and 3 at 3.23 Å)"}, "shortest_distances_of_other_pairs_Å": {"Co–Co": 3.96}, "lowest_mixture_of_other_formulas": [{"formula": "Sc2MgCo", "space_group": "P4/mmm", "share_of_atoms": 0.667, "formation_energy_eV_per_atom": -0.228, "structure_is_by_analogy": true}, {"formula": "Sc", "share_of_atoms": 0.333}], "energy_above_that_mixture_meV_per_atom": 78}, "structure": {"cell": {"a": 12.693}, "sites": [["Sc", "16e", 0.0935, 0.0935, 0.0935], ["Sc", "24f", 0.3116, 0, 0], ["Sc", "24g", 0.5639, 0.25, 0.25], ["Mg", "16e", 0.3309, 0.3309, 0.3309], ["Co", "16e", 0.8898, 0.8898, 0.8898]], "relaxed_in": "r²SCAN", "before_relaxation": {"source": "a calculated one from the Alexandria database", "space_group": "F-43m", "cell": {"a": 12.678}, "sites": [["Sc", "16e", 0.0941, 0.0941, 0.0941], ["Sc", "24f", 0.3124, 0, 0], ["Sc", "24g", 0.564, 0.25, 0.25], ["Mg", "16e", 0.3313, 0.3313, 0.3313], ["Co", "16e", 0.8904, 0.8904, 0.8904]]}}, "notes_on_the_results": {"notes": ["The relaxed crystal is itself among the listed phases, one from Alexandria.", "The magnetic order is undecided, since the lowest states are too close to rank with confidence. DFT often gives a metal weak moments that the real one lacks, so this one's may not be real."]}, "run_times": {"relaxation_and_ground_state": ["The learned potential PET-OMat, first guess at the structure, which DFT may not use (24 atoms): 11 s on 4 vCPUs (AMD EPYC).", "r²SCAN single point, 4 runs (24 atoms): from 32 s (4×4×4 k-mesh, light settings) to 1.7 min (4×4×4 k-mesh, spin-polarised, light settings) on 4 vCPUs (Intel Xeon), summing to 5.0 min.", "r²SCAN single point, 44 runs (spin-polarised): from 19 s (24 atoms, 4×4×4 k-mesh, light settings) to 5.7 min (48 atoms, 108 k-points) on 16 vCPUs, summing to 93 min.", "r²SCAN relaxation (24 atoms, 5×5×5 k-mesh, spin-polarised, 4 steps): 2.0 min on 16 vCPUs (Intel Xeon).", "r²SCAN single point, 2 runs (24 atoms, 4×4×4 k-mesh, spin-polarised, light settings): 11 min each on 16 vCPUs.", "r²SCAN single point with band energies (24 atoms, 6×6×6 k-mesh, bands at 32 k-points, spin-polarised): 1.7 min on 16 vCPUs (Intel Xeon).", "Together these used 32 vCPU-hours."]}}